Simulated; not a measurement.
{"material": "amorphous SiO₂/largely crystalline HfO₂ with an oxide layer of Li", "family": "dipole layers between amorphous silica and largely crystalline hafnia", "design": {"dopant": "Li", "codopant": null, "share": 50}, "added_cations_1e14_per_cm2": {"Li": 7.26}, "method": "Learned potentials made this structure. NEP89 quenched the two films, and PET-MAD relaxed them, and then, with every mass set to 25 u, melted the middle of the stack at 5000 K, held it at 3200 K for 4.5 ps, cooled it to 1400 K in 9 ps and then to 100 K, and relaxed it. r²SCAN at 500 eV (PAW, Γ point, dipole correction) then relaxed it for up to 12 steps, towards 0.12 eV/Å. Atoms tagged 0 stayed where the potentials put them, and those tagged 2 moved as one body. The undoped stacks' and crystalline oxides' values were calculated beforehand in the DFT code, with the same PAW files. A threshold shift is the vacuum step of a blank, which is the same stack with a layer of HfO₂, less this stack's.", "check_against_measurements": "This method missed its check: for six elements, differences between mean shifts were 0.32 V off, where 0.25 was allowed and predicting no change gives 0.44. That supports a large change's direction, and not its size. The other quantities are unchecked. No measured shift was compared for Li.", "limits": "There is no silicon channel, gate metal or fixed charge, and the layer was put at the interface by hand. The potentials have no explicit long-range electrostatics. PET-MAD's energies favour large dipoles more than r²SCAN's do, so it probably exaggerates differences between layers. The slab's free faces can set its gap. The melt's height is fixed by an assumed volume for each oxide, which the added thickness mostly repeats.", "note": "This is one small glass. Its step scatters from glass to glass by 0.6 to 1.2 V, depending on the layer, so only the mean of many is a prediction. A state's shares are as the DFT code divides it among the atoms, and another division would give other shares.", "zero_of_the_shifts": "The blank only adds HfO₂ to HfO₂, which should shift nothing, yet its vacuum step lies 0.26 ± 0.05 V from that of the stack with no layer, for an unknown cause. So the zero of these shifts is unsure by about that much, and those from the blank were mostly more negative than the measured ones.", "threshold_shift_of_all_cells_V": {"mean": -0.852, "standard_error": 0.079, "cells": 126, "mean_from_the_stack_with_no_layer": -0.586}, "r2SCAN": {"vacuum_step_hafnia_less_silica_eV": -0.579, "slab_gap_eV": 4.478, "highest_filled_state_shares": {"O": 0.93, "Si": 0.05, "Hf": 0.0, "Li": 0.02}, "lowest_empty_state_shares": {"O": 0.48, "Si": 0.04, "Hf": 0.45, "Li": 0.03}, "threshold_shift_V": -1.047, "largest_force_left_eV_per_angstrom": 0.104, "dopants": {"Li": {"effective_coordination_number": 2.93, "oxygen_bond_angstrom": 1.964, "share_of_its_oxygens_on_Si": 0.78, "share_of_its_oxygens_on_Hf": 0.43}}, "Si_O_Si_bridges": 42, "oxygens_on_one_Si": 12, "O_O_bonds": 0}, "structure_from_the_learned_potentials": {"cell_angstrom": [10.5, 10.5, 27.0], "elements": "O Si O O O O O O O O O O O Si Si Si O O Si Si O O O O Si Si O Si Si O Si O Si O O O O Si O Si Si O O O Si O O O O O Si O O O O O O O Si O Si O Si O O Si Si Si Si O O O O Hf O O O Hf O O O Hf O O Hf O O Hf Hf O O Hf O O O O Hf O O O O Hf Hf O Hf O Hf Hf O Hf O O O Hf O O Hf O O Hf O O O Hf Hf O Hf O O O O Hf Hf O O Hf O O O O O Hf O O O O O Li Li Li Li Li Li Li Li O", "tags": "100110001110111100110010000011100110110001111101011010011110000111001100121121222111221122211111122121222221211212221121221121112212211221112221111111111111", "positions_angstrom": [[8.384, 9.589, 13.638], [8.002, 7.991, 5.958], [7.133, 3.147, 7.329], [7.981, 6.507, 9.39], [1.932, 4.392, 12.359], [8.863, 3.274, 5.422], [6.727, 7.056, 5.572], [1.797, 2.548, 8.408], [10.065, 5.712, 12.058], [4.582, 3.833, 12.085], [2.905, 8.116, 9.662], [3.029, 1.208, 6.494], [0.245, 0.52, 13.349], [7.32, 8.435, 13.258], [8.168, 3.303, 13.824], [3.388, 4.237, 13.142], [7.755, 9.486, 5.297], [6.931, 1.698, 5.072], [4.714, 4.562, 10.634], [5.092, 10.26, 12.104], [6.109, 5.636, 7.704], [7.339, 0.576, 7.433], [8.686, 0.432, 11.502], [2.779, 5.827, 8.31], [5.842, 5.8, 6.117], [6.678, 1.872, 8.2], [9.803, 2.257, 7.877], [6.895, 0.259, 5.874], [4.346, 8.853, 9.397], [0.282, 3.61, 10.312], [0.781, 4.852, 11.286], [10.271, 7.116, 8.089], [10.006, 3.238, 6.559], [0.322, 0.877, 9.862], [4.407, 3.619, 9.46], [5.298, 10.439, 5.876], [6.188, 5.308, 10.433], [7.526, 1.568, 11.378], [10.113, 4.796, 7.004], [2.876, 5.554, 6.71], [8.895, 7.682, 8.748], [7.263, 1.843, 9.743], [7.259, 2.303, 14.709], [6.031, 8.954, 12.456], [9.824, 7.261, 12.696], [8.027, 2.896, 12.198], [8.03, 8.326, 7.543], [3.791, 5.916, 10.748], [1.516, 6.285, 6.125], [6.787, 7.639, 14.569], [9.625, 10.17, 12.691], [4.183, 9.732, 8.042], [10.34, 8.711, 12.114], [0.881, 2.665, 5.91], [4.234, 6.1, 5.987], [9.296, 8.848, 9.705], [8.175, 7.293, 12.426], [4.595, 9.937, 10.566], [2.685, 6.501, 9.749], [3.01, 3.944, 6.517], [10.464, 6.344, 6.666], [6.355, 4.455, 5.302], [4.367, 0.51, 7.08], [1.268, 6.106, 10.377], [6.129, 1.047, 11.997], [6.387, 6.321, 9.15], [2.219, 2.569, 6.828], [7.271, 3.165, 5.716], [0.365, 2.303, 9.218], [5.508, 7.704, 9.265], [9.401, 7.14, 5.66], [5.075, 1.674, 7.982], [6.973, 6.96, 18.232], [8.74, 9.863, 21.5], [3.507, 7.015, 18.29], [1.437, 9.345, 16.617], [5.239, 8.4, 20.106], [8.732, 5.287, 17.906], [1.74, 0.623, 19.92], [1.74, 3.148, 20.108], [6.99, 0.657, 21.875], [6.782, 2.886, 16.63], [8.686, 3.492, 16.775], [6.838, 4.432, 18.074], [6.989, 7.281, 20.396], [3.488, 5.907, 21.867], [3.996, 5.631, 13.772], [3.4, 3.0, 16.34], [1.74, 9.865, 21.501], [3.491, 8.715, 21.927], [8.738, 0.617, 19.917], [5.202, 0.322, 17.784], [0.049, 7.007, 18.171], [7.421, 4.816, 13.869], [1.826, 1.662, 16.087], [6.805, 1.717, 18.207], [5.748, 5.788, 14.62], [3.49, 0.657, 21.871], [1.74, 8.398, 20.109], [3.431, 3.066, 14.249], [5.24, 5.874, 19.914], [1.757, 5.593, 17.752], [3.49, 2.032, 20.4], [8.74, 3.143, 20.111], [5.24, 4.616, 21.496], [6.987, 3.467, 21.926], [3.488, 7.284, 20.398], [0.119, 2.993, 16.396], [6.989, 8.715, 21.923], [3.358, 8.318, 16.757], [3.407, 1.8, 18.187], [10.491, 3.464, 21.926], [5.102, 9.334, 16.26], [5.241, 9.866, 21.5], [8.741, 8.394, 20.108], [10.487, 5.905, 21.876], [6.984, 8.303, 16.711], [3.534, 4.457, 17.846], [8.743, 5.867, 19.915], [1.777, 0.513, 17.776], [1.734, 5.872, 19.917], [3.49, 3.466, 21.926], [1.691, 4.213, 16.138], [10.396, 7.849, 16.26], [10.489, 7.278, 20.401], [3.443, 9.744, 18.151], [5.217, 5.586, 17.872], [5.053, 1.687, 16.196], [10.49, 8.714, 21.928], [6.989, 5.908, 21.867], [9.677, 3.479, 14.425], [1.739, 4.616, 21.499], [6.988, 2.03, 20.401], [8.797, 6.372, 16.275], [1.894, 6.901, 16.228], [10.49, 2.029, 20.4], [5.24, 3.149, 20.106], [10.233, 7.178, 14.248], [8.869, 9.068, 16.57], [0.095, 1.646, 18.048], [5.242, 0.623, 19.919], [8.74, 4.615, 21.5], [10.488, 0.655, 21.872], [0.092, 4.409, 17.984], [6.796, 9.658, 18.094], [3.974, 0.169, 13.133], [5.138, 6.837, 16.274], [2.087, 0.674, 13.611], [0.467, 9.44, 10.249], [7.888, 5.467, 11.558], [9.068, 0.125, 9.456], [9.303, 5.465, 14.669], [4.988, 1.606, 14.11], [8.465, 0.01, 18.159], [3.545, 2.14, 9.379], [5.374, 4.317, 15.979]]}, "structure_after_r2SCAN": {"cell_angstrom": [10.5, 10.5, 27.0], "elements": "O Si O O O O O O O O O O O Si Si Si O O Si Si O O O O Si Si O Si Si O Si O Si O O O O Si O Si Si O O O Si O O O O O Si O O O O O O O Si O Si O Si O O Si Si Si Si O O O O Hf O O O Hf O O O Hf O O Hf O O Hf Hf O O Hf O O O O Hf O O O O Hf Hf O Hf O Hf Hf O Hf O O O Hf O O Hf O O Hf O O O Hf Hf O Hf O O O O Hf Hf O O Hf O O O O O Hf O O O O O Li Li Li Li Li Li Li Li O", "tags": "100110001110111100110010000011100110110001111101011010011110000111001100121121222111221122211111122121222221211212221121221121112212211221112221111111111111", "positions_angstrom": [[7.955, 9.445, 13.619], [8.002, 7.991, 5.958], [7.133, 3.147, 7.329], [7.907, 6.551, 9.398], [1.585, 4.303, 12.226], [8.863, 3.274, 5.422], [6.727, 7.056, 5.572], [1.797, 2.548, 8.408], [9.746, 5.674, 11.911], [4.298, 3.836, 12.112], [2.76, 8.098, 9.591], [3.029, 1.208, 6.494], [-0.146, 0.362, 13.444], [6.88, 8.302, 13.207], [7.576, 3.18, 13.79], [2.976, 4.137, 13.07], [7.755, 9.486, 5.297], [6.931, 1.698, 5.072], [4.538, 4.57, 10.658], [4.78, 10.248, 12.048], [6.109, 5.636, 7.704], [7.339, 0.576, 7.433], [8.434, 0.331, 11.509], [2.779, 5.827, 8.31], [5.842, 5.8, 6.117], [6.678, 1.872, 8.2], [9.803, 2.257, 7.877], [6.895, 0.259, 5.874], [4.211, 8.824, 9.373], [0.073, 3.642, 10.164], [0.5, 4.867, 11.161], [10.271, 7.116, 8.089], [10.006, 3.238, 6.559], [0.27, 0.907, 9.908], [4.28, 3.594, 9.496], [5.298, 10.439, 5.876], [6.027, 5.309, 10.432], [7.291, 1.475, 11.351], [10.113, 4.796, 7.004], [2.876, 5.554, 6.71], [8.895, 7.682, 8.748], [7.205, 1.815, 9.731], [6.575, 2.191, 14.582], [5.653, 8.897, 12.367], [9.388, 7.128, 12.665], [7.671, 2.825, 12.17], [8.03, 8.326, 7.543], [3.615, 5.919, 10.774], [1.516, 6.285, 6.125], [6.228, 7.522, 14.469], [9.253, 10.023, 12.748], [4.183, 9.732, 8.042], [9.968, 8.58, 12.187], [0.881, 2.665, 5.91], [4.234, 6.1, 5.987], [9.31, 8.855, 9.693], [7.747, 7.176, 12.358], [4.297, 9.951, 10.515], [2.539, 6.493, 9.735], [3.01, 3.944, 6.517], [10.464, 6.344, 6.666], [6.355, 4.455, 5.302], [4.367, 0.51, 7.08], [1.095, 6.116, 10.317], [5.861, 0.976, 11.875], [6.315, 6.331, 9.164], [2.219, 2.569, 6.828], [7.271, 3.165, 5.716], [0.333, 2.302, 9.196], [5.396, 7.694, 9.28], [9.401, 7.14, 5.66], [5.075, 1.674, 7.982], [6.232, 6.713, 18.158], [7.972, 9.586, 21.401], [2.783, 6.764, 18.178], [0.68, 9.116, 16.553], [4.471, 8.122, 20.008], [8.0, 5.052, 17.819], [0.972, 0.345, 19.821], [0.972, 2.87, 20.009], [6.222, 0.379, 21.777], [6.087, 2.675, 16.574], [7.974, 3.264, 16.704], [6.112, 4.173, 18.033], [6.221, 7.003, 20.297], [2.72, 5.63, 21.768], [3.454, 5.548, 13.747], [2.695, 2.774, 16.236], [0.972, 9.587, 21.402], [2.723, 8.438, 21.828], [7.97, 0.339, 19.818], [4.464, 0.092, 17.683], [-0.709, 6.75, 18.083], [6.897, 4.706, 13.782], [1.15, 1.436, 15.978], [6.077, 1.458, 18.115], [5.206, 5.652, 14.568], [2.722, 0.38, 21.772], [0.972, 8.12, 20.01], [2.89, 2.928, 14.135], [4.472, 5.596, 19.816], [1.054, 5.349, 17.646], [2.721, 1.755, 20.302], [7.971, 2.865, 20.012], [4.472, 4.339, 21.398], [6.218, 3.189, 21.827], [2.72, 7.006, 20.299], [-0.577, 2.771, 16.313], [6.22, 8.437, 21.824], [2.63, 8.095, 16.669], [2.677, 1.556, 18.082], [9.723, 3.186, 21.827], [4.366, 9.134, 16.161], [4.472, 9.588, 21.401], [7.973, 8.116, 20.009], [9.719, 5.628, 21.777], [6.274, 8.087, 16.656], [2.846, 4.219, 17.715], [7.975, 5.589, 19.816], [1.044, 0.287, 17.68], [0.966, 5.594, 19.818], [2.722, 3.189, 21.827], [1.002, 3.984, 16.04], [9.668, 7.654, 16.236], [9.721, 7.0, 20.302], [2.699, 9.504, 18.054], [4.519, 5.368, 17.768], [4.368, 1.497, 16.103], [9.722, 8.436, 21.829], [6.221, 5.63, 21.769], [9.065, 3.322, 14.429], [0.971, 4.338, 21.4], [6.22, 1.752, 20.303], [7.994, 6.186, 16.207], [1.169, 6.68, 16.159], [9.722, 1.751, 20.301], [4.471, 2.872, 20.007], [9.622, 6.957, 14.241], [8.154, 8.886, 16.535], [-0.641, 1.395, 17.936], [4.474, 0.346, 19.82], [7.972, 4.337, 21.401], [9.719, 0.377, 21.773], [-0.626, 4.185, 17.864], [6.04, 9.413, 18.035], [3.657, 0.2, 13.05], [4.512, 6.668, 16.186], [1.691, 0.771, 13.596], [0.414, 9.483, 10.353], [7.575, 5.279, 11.632], [9.021, 0.133, 9.512], [8.629, 5.329, 14.651], [4.564, 1.559, 14.087], [7.719, -0.208, 18.043], [3.526, 2.052, 9.428], [4.778, 4.163, 15.874]]}, "run_times": ["melt and quench of 2 cells with the learned potential PET-MAD, 64 runs (156 atoms): 1,979 to 5,468 s each on 4 vCPUs (AMD EPYC, Intel Xeon).", "r²SCAN relaxation, 126 runs (156 atoms): 79 to 797 s each on 16 vCPUs (AMD EPYC, Intel Xeon).", "HSE06 single point, 4 runs (156 atoms): 360 to 636 s each on 16 vCPUs (AMD EPYC, Intel Xeon)."]}